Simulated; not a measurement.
{"material": "Bi on InAlAs₂(110)", "family": "semiconductors under one contact", "design": {"semiconductor": "InAlAs2", "face": "(110)", "contact": "Bi"}, "name": "Bi on InAlAs₂(110)", "semiconductor": "InAlAs2", "semiconductor_face": "(110)", "contact": "Bi", "contact_structure": "arsenic type", "contact_space_group": "R-3m", "spin": "none, so any magnetic order is left out", "terminating_element": null, "segregated_element": null, "method": "Periodic cells of alternating semiconductor and contact, each with two interfaces and its own orientation of the contact, which takes the strain. The learned potential PET-MAD chose each cell's endings and arrangement. Our DFT code then relaxed all but the semiconductor's middle in r²SCAN (PAW, 480 eV). A barrier joins r²SCAN's Fermi level to the bulk's HSE06 band edges through the electrostatic potential in that middle, with spin–orbit coupling in the valence edge. It and the interface energy are means of the cell's two interfaces. The interface energy is against the bulk semiconductor and the strained contact, whose strain energy is the learned potential's, at the chemical potentials given, which are in the middle of any range that is left free, and against the pure element for any added atoms. That with no reservoir has each cell at the potentials that favour it least, of those that the two crystals allow with the difference between the two mixed elements held as given. A relaxation has settled once its forces are under 0.12 eV/Å and the next step promises under 0.03 eV, or once they are under 0.35 eV/Å and two steps have gained under 0.03 eV.", "check_against_measurements": {"summary": "The calculated electron barriers were compared with 84 published values, for cleanly laid metals and a few silicides on 16 semiconductors, and their difference between two semiconductors under one contact was 0.42 eV off (root mean square), or 0.38 eV without two partly finished cases. Diamond, SiC, GaN and ZnO were then set aside, as their barriers had been 0.6 to 1.2 eV off in separate checks of changing the contact, and on the other eleven it was 0.30 eV off, against 0.58 eV for predicting none, with barriers that were 0.16 eV too low on average, and nearly 0.4 eV on ZnS, ZnTe and CdTe. The difference between two contacts on one III–V crystal was worse than predicting none, and so was that between two nitrides or other such compounds on Si or Ge. On Ge, counting a later comparison, six of the seven contacts that were calculated under 0.35 eV measure 0.49 to 0.60. The ordered alloys, InAs, GaSb, AlSb, AlP, BP, BAs, BeTe, CdSe, the polar faces of CdS, compound contacts on any of these but Si and Ge, hole barriers, interface energies and the effect of changing the face are unchecked.", "properties": {"electron barrier": {"bar": "missed, with an error in a change of 0.42 eV, against a bar of 0.40 and 1.50 for predicting no change, once two partly finished cases are counted", "least_change_taken_as_resolved": "0.45 eV"}}, "failed": {"a barrier's change between two contacts on one III–V crystal": "an error in a change of 0.22 eV, against a bar of 0.40 and 0.17 for predicting no change", "a barrier's change between two nitrides or other such compounds on Si or Ge": "an error in a change of 0.36 eV, against a bar of 0.40 and 0.26 for predicting no change"}}, "notes": ["arsenic's chemical potential is against its layers as r²SCAN relaxed them, which lie much further apart than in grey arsenic", "every interface is clean and at 0 K; the search lets the outer 3 to 4 Å of each crystal mix, which for a reactive metal can take up most or all of the contact, as that may be only 11 Å thick", "the search is short and can miss the lowest arrangement, and the barriers have no image lowering or band bending", "the k-mesh is shifted to leave out the zone's centre, so states at a band's very edge aren't sampled; a negative barrier means that the Fermi level lies in the band, and its size is rough", "VASP supplied the band edges' small steps from the k-mesh to the true extrema, and the spin–orbit shift", "the two mixed elements' chemical potentials differ as the energies of formation of InAs and AlAs do, or as nearly as the contact allows", "InAlAs₂ is an ordered crystal, which stands for the alloy with equal parts"], "electron_barrier_eV": 0.6, "hole_barrier_eV": 0.76, "hse06_band_gap_eV": 1.36, "interface_energy_J_per_m2": 0.52, "interface_energy_with_no_reservoir_J_per_m2": 0.52, "values_are": "means over the cells", "cells_without_a_result": 0, "barrier_standard_error_eV": 0.07, "barrier_standard_error_is": "from the 0.14 eV by which such a contact's cells usually scatter", "chemical_potentials_against_the_elements_eV": {"In": -0.37, "Al": -0.85, "As": -0.37, "Bi": 0.0}, "cells": [{"contact_face": "(0001)", "contact_strains_percent": [5.9, 4.2], "area_angstrom2": 98.1, "formula": "Al24As52Bi36In28", "electron_barrier_eV": 0.58, "hole_barrier_eV": 0.78, "interface_energy_J_per_m2": 0.46, "rough_electron_barriers_at_the_semiconductors_upper_and_lower_faces_from_the_field_in_its_middle_eV": [0.72, 0.44], "k_mesh": [4, 2, 1], "largest_force_eV_per_angstrom": 0.067, "relaxation_settled": true, "thickest_mixed_layer_angstrom": 0.0, "contact_atoms": 36, "contact_atoms_over_3.6_angstrom_from_the_semiconductors": 21, "structure_from_the_learned_potential": {"lattice_angstrom": [[-8.311, 0.0, 0.0], [-4.156, -11.803, 0.0], [3.277, 0.378, 42.409]], "species": ["Bi", "Bi", "Bi", "Bi", "Bi", "Bi", "Bi", "Bi", "In", "In", "In", "As", "As", "As", "As", "In", "As", "As", "Al", "Al", "As", "Al", "Al", "As", "As", "As", "As", "As", "In", "In", "In", "In", "Al", "Al", "Al", "Al", "As", "As", "As", "As", "As", "As", "As", "As", "In", "In", "In", "In", "Al", "As", "Al", "As", "Al", "As", "Al", "As", "As", "As", "As", "As", "In", "In", "In", "In", "Al", "As", "Al", "As", "Al", "As", "Al", "As", "As", "As", "As", "As", "In", "In", "In", "In", "Al", "As", "Al", "As", "Al", "As", "Al", "As", "As", "As", "As", "As", "In", "In", "In", "In", "Al", "Al", "Al", "Al", "As", "As", "As", "As", "As", "As", "As", "As", "In", "In", "In", "In", "Bi", "Bi", "Bi", "Bi", "Bi", "Bi", "Bi", "Bi", "Bi", "Bi", "Bi", "Bi", "Bi", "Bi", "Bi", "Bi", "Bi", "Bi", "Bi", "Bi", "Bi", "Bi", "Bi", "Bi", "Bi", "Bi", "Bi", "Bi"], "cartesian_positions_angstrom": [[-6.341, -6.583, -17.442], [-2.174, -4.062, -16.358], [-6.14, -10.239, -16.309], [-10.421, -10.131, -16.292], [-4.184, -0.483, -16.057], [-9.045, -6.723, -16.07], [-8.229, -0.614, -16.035], [-4.801, -5.148, -15.242], [-6.26, -8.912, -13.673], [-1.986, -3.032, -13.619], [-10.445, -8.916, -13.622], [-4.014, -1.326, -13.412], [-8.188, -1.48, -13.406], [-8.35, -7.316, -13.437], [-4.218, -7.23, -13.446], [-6.026, -2.988, -13.365], [-6.189, -10.437, -11.502], [-2.11, -4.567, -11.48], [-8.283, -0.01, -11.406], [-8.352, -5.901, -11.417], [-10.402, -10.438, -11.467], [-4.135, 0.075, -11.395], [-4.165, -5.945, -11.351], [-6.241, -4.608, -11.346], [-4.152, -1.334, -9.36], [-8.301, -7.263, -9.354], [-8.322, -1.349, -9.337], [-4.135, -7.273, -9.296], [-6.216, -8.859, -9.384], [-2.085, -2.956, -9.388], [-10.374, -8.867, -9.355], [-6.237, -2.93, -9.315], [-8.311, -5.906, -7.272], [-4.151, -0.002, -7.266], [-8.319, 0.005, -7.261], [-4.146, -5.893, -7.25], [-2.071, -4.545, -7.293], [-6.237, -10.449, -7.29], [-10.386, -10.465, -7.276], [-6.23, -4.559, -7.266], [-8.311, -7.249, -5.194], [-4.156, -7.249, -5.194], [-4.156, -1.348, -5.194], [-8.311, -1.348, -5.194], [-10.389, -8.852, -5.194], [-6.233, -8.852, -5.194], [-6.233, -2.951, -5.194], [-2.078, -2.951, -5.194], [-8.311, -5.901, -3.117], [-10.389, -10.455, -3.117], [-4.156, -5.901, -3.117], [-6.233, -10.455, -3.117], [-4.156, 0.0, -3.117], [-6.233, -4.554, -3.117], [0.0, 0.0, -3.117], [-2.078, -4.554, -3.117], [-8.311, -7.249, -1.039], [-4.156, -7.249, -1.039], [-4.156, -1.348, -1.039], [-8.311, -1.348, -1.039], [-10.389, -8.852, -1.039], [-6.233, -8.852, -1.039], [-6.233, -2.951, -1.039], [-2.078, -2.951, -1.039], [-8.311, -5.901, 1.039], [-10.389, -10.455, 1.039], [-4.156, -5.901, 1.039], [-6.233, -10.455, 1.039], [-4.156, 0.0, 1.039], [-6.233, -4.554, 1.039], [0.0, 0.0, 1.039], [-2.078, -4.554, 1.039], [-8.311, -7.249, 3.117], [-4.156, -7.249, 3.117], [-4.156, -1.348, 3.117], [-8.311, -1.348, 3.117], [-10.389, -8.852, 3.117], [-6.233, -8.852, 3.117], [-6.233, -2.951, 3.117], [-2.078, -2.951, 3.117], [-8.311, -5.901, 5.194], [-10.389, -10.455, 5.194], [-4.156, -5.901, 5.194], [-6.233, -10.455, 5.194], [-4.156, 0.0, 5.194], [-6.233, -4.554, 5.194], [0.0, 0.0, 5.194], [-2.078, -4.554, 5.194], [-8.311, -7.266, 7.244], [-8.312, -1.365, 7.252], [-4.157, -1.36, 7.256], [-4.157, -7.259, 7.264], [-2.082, -2.962, 7.289], [-6.233, -2.963, 7.291], [-6.234, -8.865, 7.291], [-10.392, -8.863, 7.29], [-8.314, -5.904, 9.294], [-8.314, 0.003, 9.302], [-4.16, -5.89, 9.318], [-4.16, -0.01, 9.319], [-2.078, -4.569, 9.375], [-6.237, -10.476, 9.376], [-10.392, -10.476, 9.374], [-6.24, -4.566, 9.383], [-8.316, -7.317, 11.282], [-8.316, -1.404, 11.308], [-4.16, -7.294, 11.332], [-4.156, -1.413, 11.329], [-6.238, -8.918, 11.494], [-2.08, -3.027, 11.507], [-10.397, -8.921, 11.494], [-6.238, -3.02, 11.516], [-8.31, -6.391, 13.912], [-4.148, -6.341, 13.936], [-8.31, -0.447, 13.911], [-4.15, -0.433, 13.945], [-2.045, -4.212, 14.196], [-6.222, -10.087, 14.188], [-10.395, -10.094, 14.183], [-6.256, -4.214, 14.213], [-4.047, -4.269, 17.41], [-8.174, -1.927, 17.371], [-8.202, -11.427, 17.425], [-4.061, -9.019, 17.301], [-8.212, -6.631, 17.403], [-9.628, -9.019, 18.823], [-5.427, -6.668, 18.844], [-9.539, -4.272, 18.906], [-5.467, -1.933, 18.922], [-5.427, -11.392, 18.883], [-2.69, -6.722, 21.1], [-7.03, -4.299, 21.309], [-2.596, -1.814, 21.304], [-11.004, -11.378, 21.285], [-6.907, -8.974, 21.267], [-8.245, -11.332, 22.779], [-4.127, -8.974, 22.73], [-8.34, -6.669, 22.786], [-4.046, -4.355, 22.611], [-8.235, -1.887, 22.868]]}, "structure_relaxed_in_r2scan": {"lattice_angstrom": [[-8.311, 0.0, 0.0], [-4.156, -11.803, 0.0], [3.498, 0.364, 42.336]], "species": ["Bi", "Bi", "Bi", "Bi", "Bi", "Bi", "Bi", "Bi", "In", "In", "In", "As", "As", "As", "As", "In", "As", "As", "Al", "Al", "As", "Al", "Al", "As", "As", "As", "As", "As", "In", "In", "In", "In", "Al", "Al", "Al", "Al", "As", "As", "As", "As", "As", "As", "As", "As", "In", "In", "In", "In", "Al", "As", "Al", "As", "Al", "As", "Al", "As", "As", "As", "As", "As", "In", "In", "In", "In", "Al", "As", "Al", "As", "Al", "As", "Al", "As", "As", "As", "As", "As", "In", "In", "In", "In", "Al", "As", "Al", "As", "Al", "As", "Al", "As", "As", "As", "As", "As", "In", "In", "In", "In", "Al", "Al", "Al", "Al", "As", "As", "As", "As", "As", "As", "As", "As", "In", "In", "In", "In", "Bi", "Bi", "Bi", "Bi", "Bi", "Bi", "Bi", "Bi", "Bi", "Bi", "Bi", "Bi", "Bi", "Bi", "Bi", "Bi", "Bi", "Bi", "Bi", "Bi", "Bi", "Bi", "Bi", "Bi", "Bi", "Bi", "Bi", "Bi"], "cartesian_positions_angstrom": [[-6.312, -6.582, -17.43], [-2.169, -4.051, -16.35], [-6.113, -10.211, -16.328], [-10.422, -10.104, -16.309], [-4.165, -0.463, -16.044], [-9.036, -6.712, -16.058], [-8.206, -0.614, -16.074], [-4.824, -5.131, -15.25], [-6.237, -8.922, -13.696], [-1.974, -3.025, -13.618], [-10.44, -8.935, -13.628], [-4.018, -1.336, -13.416], [-8.179, -1.477, -13.431], [-8.343, -7.332, -13.446], [-4.206, -7.224, -13.459], [-6.035, -3.005, -13.401], [-6.19, -10.437, -11.512], [-2.108, -4.567, -11.48], [-8.284, -0.022, -11.418], [-8.345, -5.901, -11.42], [-10.402, -10.446, -11.464], [-4.134, 0.064, -11.401], [-4.168, -5.948, -11.359], [-6.24, -4.599, -11.35], [-4.148, -1.335, -9.355], [-8.302, -7.268, -9.358], [-8.324, -1.35, -9.339], [-4.137, -7.276, -9.298], [-6.215, -8.864, -9.396], [-2.082, -2.958, -9.395], [-10.376, -8.868, -9.363], [-6.235, -2.926, -9.326], [-8.31, -5.906, -7.277], [-4.15, 0.0, -7.267], [-8.318, 0.006, -7.265], [-4.147, -5.894, -7.255], [-2.072, -4.542, -7.293], [-6.236, -10.442, -7.291], [-10.386, -10.459, -7.278], [-6.231, -4.552, -7.269], [-8.311, -7.249, -5.194], [-4.156, -7.249, -5.194], [-4.156, -1.348, -5.194], [-8.311, -1.348, -5.194], [-10.389, -8.852, -5.194], [-6.233, -8.852, -5.194], [-6.233, -2.951, -5.194], [-2.078, -2.951, -5.194], [-8.311, -5.901, -3.117], [-10.389, -10.455, -3.117], [-4.156, -5.901, -3.117], [-6.233, -10.455, -3.117], [-4.156, 0.0, -3.117], [-6.233, -4.554, -3.117], [0.0, 0.0, -3.117], [-2.078, -4.554, -3.117], [-8.311, -7.249, -1.039], [-4.156, -7.249, -1.039], [-4.156, -1.348, -1.039], [-8.311, -1.348, -1.039], [-10.389, -8.852, -1.039], [-6.233, -8.852, -1.039], [-6.233, -2.951, -1.039], [-2.078, -2.951, -1.039], [-8.311, -5.901, 1.039], [-10.389, -10.455, 1.039], [-4.156, -5.901, 1.039], [-6.233, -10.455, 1.039], [-4.156, 0.0, 1.039], [-6.233, -4.554, 1.039], [0.0, 0.0, 1.039], [-2.078, -4.554, 1.039], [-8.311, -7.249, 3.117], [-4.156, -7.249, 3.117], [-4.156, -1.348, 3.117], [-8.311, -1.348, 3.117], [-10.389, -8.852, 3.117], [-6.233, -8.852, 3.117], [-6.233, -2.951, 3.117], [-2.078, -2.951, 3.117], [-8.311, -5.901, 5.194], [-10.389, -10.455, 5.194], [-4.156, -5.901, 5.194], [-6.233, -10.455, 5.194], [-4.156, 0.0, 5.194], [-6.233, -4.554, 5.194], [0.0, 0.0, 5.194], [-2.078, -4.554, 5.194], [-8.312, -7.269, 7.243], [-8.312, -1.366, 7.253], [-4.158, -1.36, 7.254], [-4.158, -7.261, 7.264], [-2.082, -2.96, 7.295], [-6.232, -2.964, 7.3], [-6.233, -8.866, 7.298], [-10.392, -8.864, 7.298], [-8.313, -5.908, 9.299], [-8.311, -0.002, 9.312], [-4.158, -5.896, 9.329], [-4.157, -0.01, 9.324], [-2.076, -4.567, 9.374], [-6.233, -10.471, 9.381], [-10.391, -10.471, 9.379], [-6.239, -4.564, 9.388], [-8.316, -7.327, 11.29], [-8.313, -1.412, 11.325], [-4.155, -7.302, 11.355], [-4.152, -1.43, 11.328], [-6.236, -8.928, 11.519], [-2.075, -3.044, 11.524], [-10.393, -8.936, 11.523], [-6.235, -3.036, 11.542], [-8.303, -6.4, 13.922], [-4.141, -6.323, 13.949], [-8.326, -0.424, 13.918], [-4.145, -0.463, 13.946], [-2.026, -4.2, 14.21], [-6.252, -10.075, 14.209], [-10.375, -10.102, 14.209], [-6.263, -4.206, 14.24], [-4.064, -4.265, 17.397], [-8.215, -1.956, 17.312], [-8.234, -11.409, 17.37], [-4.111, -9.011, 17.271], [-8.239, -6.607, 17.382], [-9.656, -9.012, 18.814], [-5.466, -6.66, 18.848], [-9.554, -4.254, 18.935], [-5.5, -1.934, 18.899], [-5.457, -11.406, 18.85], [-2.695, -6.736, 21.12], [-7.018, -4.286, 21.292], [-2.608, -1.807, 21.27], [-11.011, -11.364, 21.243], [-6.901, -8.981, 21.202], [-8.25, -11.319, 22.752], [-4.148, -9.007, 22.734], [-8.313, -6.673, 22.773], [-4.026, -4.331, 22.632], [-8.237, -1.868, 22.844]]}}, {"contact_face": "(11-20)", "contact_strains_percent": [5.9, -4.9], "area_angstrom2": 98.1, "formula": "Al24As52Bi38In28", "electron_barrier_eV": 0.6, "hole_barrier_eV": 0.76, "interface_energy_J_per_m2": 0.52, "k_mesh": [4, 2, 1], "largest_force_eV_per_angstrom": 0.065, "relaxation_settled": true, "thickest_mixed_layer_angstrom": 0.0, "contact_atoms": 38, "contact_atoms_over_3.6_angstrom_from_the_semiconductors": 24, "structure_from_the_learned_potential": {"lattice_angstrom": [[8.311, 0.0, 0.0], [0.0, 11.803, 0.0], [-2.12, 1.291, 42.731]], "species": ["Bi", "Bi", "Bi", "Bi", "Bi", "Bi", "Bi", "Bi", "Bi", "Bi", "Bi", "Bi", "Bi", "In", "In", "In", "As", "As", "As", "In", "As", "As", "Al", "As", "Al", "Al", "Al", "As", "As", "As", "As", "As", "As", "In", "In", "In", "In", "Al", "Al", "Al", "Al", "As", "As", "As", "As", "As", "As", "As", "As", "In", "In", "In", "In", "Al", "As", "Al", "As", "Al", "As", "Al", "As", "As", "As", "As", "As", "In", "In", "In", "In", "Al", "As", "Al", "As", "Al", "As", "Al", "As", "As", "As", "As", "As", "In", "In", "In", "In", "Al", "As", "Al", "As", "Al", "As", "Al", "As", "As", "As", "As", "As", "In", "In", "In", "In", "Al", "Al", "Al", "Al", "As", "As", "As", "As", "As", "As", "As", "As", "In", "In", "In", "In", "Bi", "Bi", "Bi", "Bi", "Bi", "Bi", "Bi", "Bi", "Bi", "Bi", "Bi", "Bi", "Bi", "Bi", "Bi", "Bi", "Bi", "Bi", "Bi", "Bi", "Bi", "Bi", "Bi", "Bi", "Bi"], "cartesian_positions_angstrom": [[0.253, 5.801, -19.327], [6.095, 7.54, -19.281], [0.634, 11.507, -19.037], [5.797, 1.908, -18.951], [3.113, 9.721, -19.012], [3.201, 3.552, -19.007], [2.058, 1.698, -16.283], [2.111, 7.52, -16.294], [4.251, 5.416, -16.004], [6.357, 7.567, -16.069], [4.268, 11.444, -16.011], [8.381, 5.326, -15.93], [7.421, 0.57, -15.529], [1.952, 8.851, -13.699], [2.198, 2.866, -13.592], [6.463, 2.707, -13.591], [8.222, 10.581, -13.488], [4.351, 4.379, -13.434], [4.041, 10.441, -13.439], [6.187, 8.939, -13.435], [0.109, 4.453, -13.312], [2.1, 7.27, -11.549], [4.188, 5.888, -11.462], [2.056, 1.337, -11.452], [4.123, 11.818, -11.376], [0.042, 5.918, -11.373], [8.285, 11.8, -11.349], [6.258, 7.241, -11.447], [6.21, 1.321, -11.376], [4.143, 4.578, -9.363], [4.159, 10.437, -9.337], [0.025, 10.419, -9.321], [8.314, 4.56, -9.321], [2.101, 8.817, -9.397], [2.077, 2.955, -9.376], [6.219, 2.976, -9.344], [6.239, 8.847, -9.347], [0.009, 11.804, -7.265], [4.148, 5.903, -7.267], [4.157, 11.804, -7.266], [0.002, 5.907, -7.254], [2.078, 7.252, -7.288], [2.084, 1.355, -7.289], [6.237, 1.349, -7.28], [6.23, 7.243, -7.275], [8.311, 10.455, -5.194], [8.311, 4.554, -5.194], [4.156, 10.455, -5.194], [4.156, 4.554, -5.194], [6.233, 8.852, -5.194], [6.233, 2.951, -5.194], [2.078, 8.852, -5.194], [2.078, 2.951, -5.194], [8.311, 0.0, -3.117], [6.233, 7.249, -3.117], [8.311, 5.901, -3.117], [6.233, 1.348, -3.117], [4.156, 0.0, -3.117], [2.078, 7.249, -3.117], [4.156, 5.901, -3.117], [2.078, 1.348, -3.117], [8.311, 10.455, -1.039], [8.311, 4.554, -1.039], [4.156, 10.455, -1.039], [4.156, 4.554, -1.039], [6.233, 8.852, -1.039], [6.233, 2.951, -1.039], [2.078, 8.852, -1.039], [2.078, 2.951, -1.039], [8.311, 0.0, 1.039], [6.233, 7.249, 1.039], [8.311, 5.901, 1.039], [6.233, 1.348, 1.039], [4.156, 0.0, 1.039], [2.078, 7.249, 1.039], [4.156, 5.901, 1.039], [2.078, 1.348, 1.039], [8.311, 10.455, 3.117], [8.311, 4.554, 3.117], [4.156, 10.455, 3.117], [4.156, 4.554, 3.117], [6.233, 8.852, 3.117], [6.233, 2.951, 3.117], [2.078, 8.852, 3.117], [2.078, 2.951, 3.117], [8.311, 0.0, 5.194], [6.233, 7.249, 5.194], [8.311, 5.901, 5.194], [6.233, 1.348, 5.194], [4.156, 0.0, 5.194], [2.078, 7.249, 5.194], [4.156, 5.901, 5.194], [2.078, 1.348, 5.194], [4.175, 10.427, 7.255], [4.161, 4.537, 7.242], [8.304, 10.432, 7.257], [8.283, 4.569, 7.282], [2.052, 2.974, 7.26], [2.081, 8.849, 7.271], [6.231, 2.927, 7.303], [6.245, 8.811, 7.308], [4.121, 11.815, 9.284], [8.272, 11.82, 9.29], [4.204, 5.886, 9.295], [0.008, 5.887, 9.377], [2.04, 1.333, 9.297], [2.104, 7.199, 9.336], [6.21, 1.345, 9.412], [6.236, 7.273, 9.467], [4.265, 4.426, 11.253], [8.205, 10.393, 11.305], [4.017, 10.601, 11.416], [0.148, 4.41, 11.376], [2.042, 8.88, 11.323], [2.248, 2.748, 11.498], [6.354, 2.84, 11.606], [6.068, 8.876, 11.604], [3.116, 0.621, 13.446], [4.18, 5.346, 13.852], [0.231, 11.278, 13.887], [0.056, 5.495, 13.928], [2.193, 7.598, 13.979], [6.189, 7.569, 14.214], [6.329, 1.537, 14.286], [8.04, 9.026, 17.047], [7.587, 3.182, 16.787], [2.464, 1.114, 17.013], [4.923, 11.101, 16.992], [5.205, 5.061, 17.143], [2.239, 7.303, 17.252], [6.452, 7.268, 19.039], [0.795, 11.196, 18.995], [3.556, 3.242, 19.038], [6.554, 1.09, 18.887], [1.091, 5.044, 19.069], [3.986, 9.104, 19.158], [2.136, 6.852, 21.549], [5.144, 11.136, 21.671], [7.836, 3.095, 21.673], [2.628, 1.066, 21.8], [5.272, 4.81, 21.653], [8.164, 8.879, 21.581]]}, "structure_relaxed_in_r2scan": {"lattice_angstrom": [[8.311, 0.0, 0.0], [0.0, 11.803, 0.0], [-2.18, 1.301, 42.671]], "species": ["Bi", "Bi", "Bi", "Bi", "Bi", "Bi", "Bi", "Bi", "Bi", "Bi", "Bi", "Bi", "Bi", "In", "In", "In", "As", "As", "As", "In", "As", "As", "Al", "As", "Al", "Al", "Al", "As", "As", "As", "As", "As", "As", "In", "In", "In", "In", "Al", "Al", "Al", "Al", "As", "As", "As", "As", "As", "As", "As", "As", "In", "In", "In", "In", "Al", "As", "Al", "As", "Al", "As", "Al", "As", "As", "As", "As", "As", "In", "In", "In", "In", "Al", "As", "Al", "As", "Al", "As", "Al", "As", "As", "As", "As", "As", "In", "In", "In", "In", "Al", "As", "Al", "As", "Al", "As", "Al", "As", "As", "As", "As", "As", "In", "In", "In", "In", "Al", "Al", "Al", "Al", "As", "As", "As", "As", "As", "As", "As", "As", "In", "In", "In", "In", "Bi", "Bi", "Bi", "Bi", "Bi", "Bi", "Bi", "Bi", "Bi", "Bi", "Bi", "Bi", "Bi", "Bi", "Bi", "Bi", "Bi", "Bi", "Bi", "Bi", "Bi", "Bi", "Bi", "Bi", "Bi"], "cartesian_positions_angstrom": [[0.25, 5.777, -19.322], [6.073, 7.485, -19.345], [0.682, 11.481, -18.967], [5.851, 1.932, -18.854], [3.192, 9.79, -18.912], [3.215, 3.499, -18.936], [1.981, 1.731, -16.27], [2.064, 7.501, -16.306], [4.27, 5.472, -16.032], [6.381, 7.618, -16.086], [4.216, 11.49, -16.062], [8.338, 5.319, -15.925], [7.402, 0.549, -15.536], [1.962, 8.835, -13.709], [2.19, 2.895, -13.603], [6.442, 2.683, -13.628], [8.23, 10.572, -13.493], [4.356, 4.394, -13.468], [4.043, 10.429, -13.476], [6.188, 8.933, -13.445], [0.074, 4.45, -13.31], [2.094, 7.268, -11.55], [4.188, 5.888, -11.475], [2.064, 1.344, -11.463], [4.129, 11.805, -11.402], [0.028, 5.924, -11.373], [8.286, 11.805, -11.364], [6.251, 7.251, -11.443], [6.208, 1.328, -11.384], [4.141, 4.579, -9.367], [4.154, 10.439, -9.342], [0.023, 10.423, -9.325], [8.314, 4.556, -9.321], [2.099, 8.819, -9.409], [2.081, 2.953, -9.388], [6.218, 2.979, -9.355], [6.237, 8.854, -9.352], [0.008, 11.806, -7.27], [4.15, 5.905, -7.272], [4.156, 11.805, -7.272], [0.003, 5.908, -7.259], [2.078, 7.259, -7.289], [2.082, 1.361, -7.289], [6.235, 1.356, -7.282], [6.232, 7.25, -7.274], [8.311, 10.455, -5.194], [8.311, 4.554, -5.194], [4.156, 10.455, -5.194], [4.156, 4.554, -5.194], [6.233, 8.852, -5.194], [6.233, 2.951, -5.194], [2.078, 8.852, -5.194], [2.078, 2.951, -5.194], [8.311, 0.0, -3.117], [6.233, 7.249, -3.117], [8.311, 5.901, -3.117], [6.233, 1.348, -3.117], [4.156, 0.0, -3.117], [2.078, 7.249, -3.117], [4.156, 5.901, -3.117], [2.078, 1.348, -3.117], [8.311, 10.455, -1.039], [8.311, 4.554, -1.039], [4.156, 10.455, -1.039], [4.156, 4.554, -1.039], [6.233, 8.852, -1.039], [6.233, 2.951, -1.039], [2.078, 8.852, -1.039], [2.078, 2.951, -1.039], [8.311, 0.0, 1.039], [6.233, 7.249, 1.039], [8.311, 5.901, 1.039], [6.233, 1.348, 1.039], [4.156, 0.0, 1.039], [2.078, 7.249, 1.039], [4.156, 5.901, 1.039], [2.078, 1.348, 1.039], [8.311, 10.455, 3.117], [8.311, 4.554, 3.117], [4.156, 10.455, 3.117], [4.156, 4.554, 3.117], [6.233, 8.852, 3.117], [6.233, 2.951, 3.117], [2.078, 8.852, 3.117], [2.078, 2.951, 3.117], [8.311, 0.0, 5.194], [6.233, 7.249, 5.194], [8.311, 5.901, 5.194], [6.233, 1.348, 5.194], [4.156, 0.0, 5.194], [2.078, 7.249, 5.194], [4.156, 5.901, 5.194], [2.078, 1.348, 5.194], [4.176, 10.428, 7.251], [4.166, 4.538, 7.244], [8.306, 10.432, 7.258], [8.286, 4.568, 7.284], [2.059, 2.978, 7.266], [2.084, 8.849, 7.278], [6.235, 2.927, 7.312], [6.247, 8.813, 7.314], [4.127, 11.81, 9.294], [8.282, 11.816, 9.306], [4.203, 5.883, 9.31], [0.017, 5.887, 9.387], [2.048, 1.34, 9.301], [2.108, 7.204, 9.335], [6.218, 1.35, 9.418], [6.241, 7.271, 9.46], [4.26, 4.416, 11.262], [8.221, 10.381, 11.324], [4.038, 10.576, 11.411], [0.17, 4.422, 11.401], [2.049, 8.87, 11.335], [2.253, 2.723, 11.533], [6.365, 2.859, 11.617], [6.091, 8.849, 11.616], [3.117, 0.584, 13.448], [4.142, 5.337, 13.876], [0.241, 11.276, 13.911], [0.092, 5.515, 13.943], [2.21, 7.641, 13.998], [6.176, 7.534, 14.222], [6.332, 1.526, 14.26], [8.102, 9.058, 17.03], [7.549, 3.124, 16.719], [2.464, 1.111, 17.002], [4.887, 11.06, 16.929], [5.239, 5.047, 17.155], [2.272, 7.324, 17.296], [6.494, 7.357, 19.039], [0.812, 11.227, 18.977], [3.558, 3.276, 19.018], [6.543, 1.054, 18.82], [1.083, 5.047, 19.017], [4.006, 9.144, 19.161], [2.065, 6.777, 21.514], [5.114, 11.131, 21.701], [7.777, 3.065, 21.672], [2.642, 1.104, 21.842], [5.225, 4.769, 21.635], [8.12, 8.808, 21.575]]}}, {"contact_face": "(11-20)", "contact_strains_percent": [6.3, -5.3], "area_angstrom2": 98.1, "formula": "Al24As52Bi38In28", "electron_barrier_eV": 0.63, "hole_barrier_eV": 0.73, "interface_energy_J_per_m2": 0.51, "k_mesh": [4, 2, 1], "largest_force_eV_per_angstrom": 0.072, "relaxation_settled": true, "thickest_mixed_layer_angstrom": 0.0, "contact_atoms": 38, "contact_atoms_over_3.6_angstrom_from_the_semiconductors": 24, "structure_from_the_learned_potential": {"lattice_angstrom": [[8.311, 0.0, 0.0], [0.0, 11.803, 0.0], [2.021, 4.49, 42.802]], "species": ["Bi", "Bi", "Bi", "Bi", "Bi", "Bi", "Bi", "Bi", "Bi", "Bi", "Bi", "Bi", "Bi", "In", "In", "In", "As", "As", "As", "In", "As", "As", "Al", "As", "Al", "Al", "Al", "As", "As", "As", "As", "As", "As", "In", "In", "In", "In", "Al", "Al", "Al", "Al", "As", "As", "As", "As", "As", "As", "As", "As", "In", "In", "In", "In", "Al", "As", "Al", "As", "Al", "As", "Al", "As", "As", "As", "As", "As", "In", "In", "In", "In", "Al", "As", "Al", "As", "Al", "As", "Al", "As", "As", "As", "As", "As", "In", "In", "In", "In", "Al", "As", "Al", "As", "Al", "As", "Al", "As", "As", "As", "As", "As", "In", "In", "In", "In", "Al", "Al", "Al", "Al", "As", "As", "As", "As", "As", "As", "As", "As", "In", "In", "In", "In", "Bi", "Bi", "Bi", "Bi", "Bi", "Bi", "Bi", "Bi", "Bi", "Bi", "Bi", "Bi", "Bi", "Bi", "Bi", "Bi", "Bi", "Bi", "Bi", "Bi", "Bi", "Bi", "Bi", "Bi", "Bi"], "cartesian_positions_angstrom": [[7.644, 5.46, -19.276], [1.777, 7.273, -19.311], [7.423, 11.094, -19.024], [2.192, 1.525, -18.98], [4.893, 9.352, -19.063], [4.776, 3.158, -18.858], [6.138, 1.56, -16.359], [6.304, 7.528, -16.264], [4.109, 5.471, -16.024], [2.008, 7.613, -16.046], [3.946, 11.279, -15.947], [8.344, 5.338, -15.869], [1.044, 0.629, -15.572], [6.41, 8.883, -13.679], [6.106, 2.841, -13.676], [1.914, 2.728, -13.59], [0.142, 10.619, -13.518], [4.002, 4.413, -13.462], [4.275, 10.392, -13.366], [2.113, 8.9, -13.393], [8.213, 4.408, -13.299], [6.232, 7.272, -11.549], [4.142, 5.891, -11.463], [6.26, 1.346, -11.488], [8.266, 5.891, -11.36], [4.197, 11.824, -11.358], [0.039, 11.813, -11.372], [2.051, 7.208, -11.416], [2.118, 1.333, -11.375], [4.184, 4.575, -9.365], [4.163, 10.432, -9.329], [8.297, 10.431, -9.336], [0.002, 4.546, -9.308], [6.225, 8.819, -9.397], [6.239, 2.942, -9.39], [2.103, 2.977, -9.338], [2.074, 8.848, -9.341], [4.167, 5.904, -7.27], [8.305, 11.804, -7.269], [4.158, 11.803, -7.264], [8.31, 5.907, -7.252], [6.23, 1.354, -7.292], [6.238, 7.254, -7.286], [2.079, 1.348, -7.276], [2.084, 7.241, -7.27], [8.311, 10.455, -5.194], [8.311, 4.554, -5.194], [4.156, 10.455, -5.194], [4.156, 4.554, -5.194], [6.233, 8.852, -5.194], [6.233, 2.951, -5.194], [2.078, 8.852, -5.194], [2.078, 2.951, -5.194], [8.311, 0.0, -3.117], [6.233, 7.249, -3.117], [8.311, 5.901, -3.117], [6.233, 1.348, -3.117], [4.156, 0.0, -3.117], [2.078, 7.249, -3.117], [4.156, 5.901, -3.117], [2.078, 1.348, -3.117], [8.311, 10.455, -1.039], [8.311, 4.554, -1.039], [4.156, 10.455, -1.039], [4.156, 4.554, -1.039], [6.233, 8.852, -1.039], [6.233, 2.951, -1.039], [2.078, 8.852, -1.039], [2.078, 2.951, -1.039], [8.311, 0.0, 1.039], [6.233, 7.249, 1.039], [8.311, 5.901, 1.039], [6.233, 1.348, 1.039], [4.156, 0.0, 1.039], [2.078, 7.249, 1.039], [4.156, 5.901, 1.039], [2.078, 1.348, 1.039], [8.311, 10.455, 3.117], [8.311, 4.554, 3.117], [4.156, 10.455, 3.117], [4.156, 4.554, 3.117], [6.233, 8.852, 3.117], [6.233, 2.951, 3.117], [2.078, 8.852, 3.117], [2.078, 2.951, 3.117], [8.311, 0.0, 5.194], [6.233, 7.249, 5.194], [8.311, 5.901, 5.194], [6.233, 1.348, 5.194], [4.156, 0.0, 5.194], [2.078, 7.249, 5.194], [4.156, 5.901, 5.194], [2.078, 1.348, 5.194], [8.306, 4.528, 7.242], [4.178, 4.514, 7.25], [4.153, 10.457, 7.261], [8.294, 10.468, 7.274], [2.06, 8.87, 7.27], [2.08, 2.942, 7.28], [6.225, 8.847, 7.291], [6.251, 2.9, 7.318], [8.263, 5.925, 9.261], [4.121, 5.9, 9.275], [4.187, 11.816, 9.318], [0.034, 11.753, 9.385], [2.048, 7.222, 9.309], [2.092, 1.327, 9.375], [6.195, 7.251, 9.382], [6.255, 1.344, 9.466], [8.183, 4.517, 11.27], [4.254, 10.383, 11.297], [0.189, 10.268, 11.364], [4.046, 4.67, 11.41], [2.017, 3.02, 11.369], [2.301, 8.612, 11.526], [6.346, 8.776, 11.536], [6.094, 2.95, 11.589], [3.266, 6.457, 13.462], [0.04, 5.581, 13.802], [4.139, 11.31, 13.891], [0.011, 11.34, 13.953], [2.086, 1.71, 14.035], [6.174, 7.599, 14.199], [6.202, 1.681, 14.222], [5.238, 3.835, 16.999], [2.527, 7.727, 17.012], [5.658, 9.85, 17.122], [0.007, 6.036, 17.167], [2.8, 2.013, 17.215], [-0.225, 11.675, 17.321], [1.52, 9.777, 19.107], [4.127, 5.986, 18.994], [6.826, 2.161, 19.077], [4.062, 11.484, 19.201], [6.645, 7.751, 19.156], [1.079, 3.861, 19.098], [0.054, 5.923, 21.852], [2.718, 2.225, 21.629], [5.557, 9.939, 21.668], [2.576, 7.7, 21.753], [5.286, 3.89, 21.804], [7.985, 11.765, 21.668]]}, "structure_relaxed_in_r2scan": {"lattice_angstrom": [[8.311, 0.0, 0.0], [0.0, 11.803, 0.0], [2.009, 4.52, 42.773]], "species": ["Bi", "Bi", "Bi", "Bi", "Bi", "Bi", "Bi", "Bi", "Bi", "Bi", "Bi", "Bi", "Bi", "In", "In", "In", "As", "As", "As", "In", "As", "As", "Al", "As", "Al", "Al", "Al", "As", "As", "As", "As", "As", "As", "In", "In", "In", "In", "Al", "Al", "Al", "Al", "As", "As", "As", "As", "As", "As", "As", "As", "In", "In", "In", "In", "Al", "As", "Al", "As", "Al", "As", "Al", "As", "As", "As", "As", "As", "In", "In", "In", "In", "Al", "As", "Al", "As", "Al", "As", "Al", "As", "As", "As", "As", "As", "In", "In", "In", "In", "Al", "As", "Al", "As", "Al", "As", "Al", "As", "As", "As", "As", "As", "In", "In", "In", "In", "Al", "Al", "Al", "Al", "As", "As", "As", "As", "As", "As", "As", "As", "In", "In", "In", "In", "Bi", "Bi", "Bi", "Bi", "Bi", "Bi", "Bi", "Bi", "Bi", "Bi", "Bi", "Bi", "Bi", "Bi", "Bi", "Bi", "Bi", "Bi", "Bi", "Bi", "Bi", "Bi", "Bi", "Bi", "Bi"], "cartesian_positions_angstrom": [[7.575, 5.452, -19.327], [1.708, 7.255, -19.377], [7.432, 11.013, -18.969], [2.196, 1.529, -18.919], [4.854, 9.381, -19.056], [4.824, 3.065, -18.743], [6.125, 1.525, -16.324], [6.321, 7.502, -16.284], [4.087, 5.502, -16.023], [2.062, 7.718, -16.065], [3.92, 11.256, -15.949], [8.438, 5.4, -15.913], [1.051, 0.616, -15.582], [6.401, 8.864, -13.698], [6.1, 2.882, -13.695], [1.914, 2.717, -13.615], [0.127, 10.611, -13.522], [3.982, 4.431, -13.472], [4.254, 10.366, -13.372], [2.09, 8.871, -13.392], [8.226, 4.427, -13.344], [6.234, 7.273, -11.551], [4.138, 5.9, -11.461], [6.259, 1.366, -11.503], [8.272, 5.89, -11.376], [4.199, 11.825, -11.375], [0.036, 11.818, -11.387], [2.047, 7.214, -11.395], [2.116, 1.343, -11.384], [4.182, 4.578, -9.364], [4.166, 10.437, -9.333], [8.294, 10.439, -9.339], [-0.006, 4.545, -9.314], [6.227, 8.821, -9.408], [6.234, 2.943, -9.399], [2.1, 2.985, -9.349], [2.073, 8.858, -9.341], [4.167, 5.907, -7.271], [8.306, 11.806, -7.272], [4.159, 11.804, -7.267], [8.31, 5.907, -7.258], [6.231, 1.36, -7.293], [6.238, 7.261, -7.29], [2.08, 1.356, -7.282], [2.082, 7.249, -7.269], [8.311, 10.455, -5.194], [8.311, 4.554, -5.194], [4.156, 10.455, -5.194], [4.156, 4.554, -5.194], [6.233, 8.852, -5.194], [6.233, 2.951, -5.194], [2.078, 8.852, -5.194], [2.078, 2.951, -5.194], [8.311, 0.0, -3.117], [6.233, 7.249, -3.117], [8.311, 5.901, -3.117], [6.233, 1.348, -3.117], [4.156, 0.0, -3.117], [2.078, 7.249, -3.117], [4.156, 5.901, -3.117], [2.078, 1.348, -3.117], [8.311, 10.455, -1.039], [8.311, 4.554, -1.039], [4.156, 10.455, -1.039], [4.156, 4.554, -1.039], [6.233, 8.852, -1.039], [6.233, 2.951, -1.039], [2.078, 8.852, -1.039], [2.078, 2.951, -1.039], [8.311, 0.0, 1.039], [6.233, 7.249, 1.039], [8.311, 5.901, 1.039], [6.233, 1.348, 1.039], [4.156, 0.0, 1.039], [2.078, 7.249, 1.039], [4.156, 5.901, 1.039], [2.078, 1.348, 1.039], [8.311, 10.455, 3.117], [8.311, 4.554, 3.117], [4.156, 10.455, 3.117], [4.156, 4.554, 3.117], [6.233, 8.852, 3.117], [6.233, 2.951, 3.117], [2.078, 8.852, 3.117], [2.078, 2.951, 3.117], [8.311, 0.0, 5.194], [6.233, 7.249, 5.194], [8.311, 5.901, 5.194], [6.233, 1.348, 5.194], [4.156, 0.0, 5.194], [2.078, 7.249, 5.194], [4.156, 5.901, 5.194], [2.078, 1.348, 5.194], [8.304, 4.529, 7.244], [4.177, 4.514, 7.247], [4.158, 10.451, 7.264], [8.294, 10.463, 7.271], [2.065, 8.872, 7.273], [2.08, 2.943, 7.285], [6.23, 8.841, 7.302], [6.251, 2.902, 7.32], [8.273, 5.92, 9.281], [4.13, 5.897, 9.285], [4.185, 11.805, 9.334], [0.026, 11.755, 9.385], [2.058, 7.229, 9.307], [2.093, 1.32, 9.366], [6.204, 7.26, 9.401], [6.249, 1.346, 9.459], [8.205, 4.504, 11.29], [4.231, 10.384, 11.339], [0.187, 10.272, 11.363], [4.08, 4.652, 11.409], [2.04, 3.024, 11.346], [2.285, 8.592, 11.553], [6.338, 8.788, 11.579], [6.128, 2.923, 11.609], [3.264, 6.454, 13.448], [0.104, 5.556, 13.847], [4.093, 11.347, 13.925], [0.062, 11.328, 13.973], [2.05, 1.777, 14.039], [6.195, 7.576, 14.225], [6.23, 1.641, 14.233], [5.205, 3.908, 16.974], [2.496, 7.733, 16.986], [5.741, 9.773, 17.05], [-0.004, 6.029, 17.179], [2.863, 2.002, 17.198], [-0.219, 11.669, 17.326], [1.53, 9.774, 19.095], [4.12, 6.013, 18.976], [6.812, 2.178, 19.018], [4.109, 11.396, 19.121], [6.664, 7.703, 19.144], [1.1, 3.783, 19.024], [0.076, 5.923, 21.92], [2.667, 2.266, 21.594], [5.489, 10.026, 21.647], [2.565, 7.699, 21.774], [5.217, 3.939, 21.806], [7.909, 11.848, 21.623]]}}, {"contact_face": "(10-11)", "contact_strains_percent": [4.2, -4.3], "area_angstrom2": 98.1, "formula": "Al24As52Bi39In28", "electron_barrier_eV": 0.57, "hole_barrier_eV": 0.79, "interface_energy_J_per_m2": 0.59, "k_mesh": [4, 2, 1], "largest_force_eV_per_angstrom": 0.058, "relaxation_settled": true, "thickest_mixed_layer_angstrom": 0.0, "contact_atoms": 39, "contact_atoms_over_3.6_angstrom_from_the_semiconductors": 26, "structure_from_the_learned_potential": {"lattice_angstrom": [[-8.311, 0.0, 0.0], [-4.156, -11.803, 0.0], [4.809, 1.509, 42.538]], "species": ["Bi", "Bi", "Bi", "Bi", "Bi", "Bi", "Bi", "Bi", "Bi", "Bi", "Bi", "As", "As", "In", "In", "As", "In", "As", "In", "Al", "As", "Al", "As", "Al", "Al", "As", "As", "As", "As", "As", "As", "In", "In", "In", "In", "Al", "Al", "Al", "Al", "As", "As", "As", "As", "As", "As", "As", "As", "In", "In", "In", "In", "Al", "As", "Al", "As", "Al", "As", "Al", "As", "As", "As", "As", "As", "In", "In", "In", "In", "Al", "As", "Al", "As", "Al", "As", "Al", "As", "As", "As", "As", "As", "In", "In", "In", "In", "Al", "As", "Al", "As", "Al", "As", "Al", "As", "As", "As", "As", "As", "In", "In", "In", "In", "Al", "Al", "Al", "Al", "As", "As", "As", "As", "As", "As", "As", "As", "In", "In", "In", "In", "Bi", "Bi", "Bi", "Bi", "Bi", "Bi", "Bi", "Bi", "Bi", "Bi", "Bi", "Bi", "Bi", "Bi", "Bi", "Bi", "Bi", "Bi", "Bi", "Bi", "Bi", "Bi", "Bi", "Bi", "Bi", "Bi", "Bi", "Bi"], "cartesian_positions_angstrom": [[-4.613, -9.333, -18.204], [-8.684, -7.393, -18.115], [-4.478, -5.006, -17.88], [-8.969, -2.669, -17.688], [-4.816, -0.16, -17.66], [-6.106, -2.802, -16.563], [-10.38, -9.438, -16.511], [-6.099, -7.268, -16.469], [-1.954, -4.927, -16.054], [-0.506, -0.194, -15.782], [-7.503, -11.196, -15.093], [-8.344, -7.018, -13.641], [-4.132, -7.084, -13.633], [-2.122, -3.235, -13.604], [-6.206, -2.829, -13.577], [-4.009, -1.398, -13.323], [-10.373, -8.641, -13.401], [-8.436, -1.494, -13.372], [-6.27, -8.467, -13.145], [-8.306, -5.918, -11.458], [-6.209, -4.542, -11.547], [-4.15, -5.949, -11.454], [-10.374, -10.488, -11.52], [-8.322, -0.002, -11.408], [-4.121, -0.001, -11.316], [-6.221, -10.438, -11.42], [-2.084, -4.61, -11.388], [-8.297, -7.244, -9.358], [-4.156, -7.249, -9.345], [-8.3, -1.347, -9.345], [-4.16, -1.358, -9.289], [-6.233, -2.975, -9.413], [-10.385, -8.851, -9.409], [-2.074, -2.947, -9.358], [-6.226, -8.844, -9.299], [-8.31, -5.904, -7.274], [-4.152, -5.898, -7.27], [-8.297, -0.002, -7.264], [-4.169, 0.01, -7.243], [-6.233, -4.549, -7.301], [-10.39, -10.436, -7.3], [-2.072, -4.552, -7.277], [-6.23, -10.475, -7.259], [-8.311, -7.249, -5.194], [-4.156, -7.249, -5.194], [-4.156, -1.348, -5.194], [-8.311, -1.348, -5.194], [-10.389, -8.852, -5.194], [-6.233, -8.852, -5.194], [-6.233, -2.951, -5.194], [-2.078, -2.951, -5.194], [-8.311, -5.901, -3.117], [-10.389, -10.455, -3.117], [-4.156, -5.901, -3.117], [-6.233, -10.455, -3.117], [-4.156, 0.0, -3.117], [-6.233, -4.554, -3.117], [0.0, 0.0, -3.117], [-2.078, -4.554, -3.117], [-8.311, -7.249, -1.039], [-4.156, -7.249, -1.039], [-4.156, -1.348, -1.039], [-8.311, -1.348, -1.039], [-10.389, -8.852, -1.039], [-6.233, -8.852, -1.039], [-6.233, -2.951, -1.039], [-2.078, -2.951, -1.039], [-8.311, -5.901, 1.039], [-10.389, -10.455, 1.039], [-4.156, -5.901, 1.039], [-6.233, -10.455, 1.039], [-4.156, 0.0, 1.039], [-6.233, -4.554, 1.039], [0.0, 0.0, 1.039], [-2.078, -4.554, 1.039], [-8.311, -7.249, 3.117], [-4.156, -7.249, 3.117], [-4.156, -1.348, 3.117], [-8.311, -1.348, 3.117], [-10.389, -8.852, 3.117], [-6.233, -8.852, 3.117], [-6.233, -2.951, 3.117], [-2.078, -2.951, 3.117], [-8.311, -5.901, 5.194], [-10.389, -10.455, 5.194], [-4.156, -5.901, 5.194], [-6.233, -10.455, 5.194], [-4.156, 0.0, 5.194], [-6.233, -4.554, 5.194], [0.0, 0.0, 5.194], [-2.078, -4.554, 5.194], [-8.314, -1.4, 7.215], [-4.146, -1.39, 7.257], [-4.16, -7.229, 7.27], [-8.322, -7.233, 7.274], [-6.246, -8.814, 7.245], [-10.393, -8.844, 7.282], [-2.074, -3.006, 7.324], [-6.233, -2.989, 7.314], [-8.358, 0.023, 9.194], [-4.134, 0.018, 9.276], [-4.177, -5.883, 9.341], [-8.296, -5.968, 9.396], [-10.406, -10.504, 9.323], [-6.244, -10.422, 9.298], [-2.059, -4.609, 9.453], [-6.274, -4.551, 9.463], [-8.419, -1.234, 11.271], [-4.137, -1.438, 11.272], [-4.125, -7.297, 11.333], [-8.216, -7.503, 11.361], [-10.386, -8.989, 11.455], [-6.334, -2.853, 11.503], [-2.034, -3.03, 11.567], [-6.06, -9.09, 11.583], [-5.052, -11.371, 13.358], [-3.976, -5.796, 13.665], [-4.345, -0.652, 13.908], [-8.864, -6.802, 13.966], [-9.157, -3.778, 14.253], [-10.607, -10.228, 14.11], [-5.972, -3.349, 14.398], [-6.041, -7.708, 14.957], [-6.829, -5.772, 17.236], [-11.082, -8.092, 16.943], [-6.938, -10.358, 16.916], [-7.082, -0.941, 16.956], [-2.738, -3.312, 16.886], [-3.994, -5.683, 18.5], [-8.374, -8.153, 18.554], [-4.278, -10.333, 18.466], [-4.444, -0.913, 18.53], [-8.491, -3.152, 18.549], [-5.571, -8.164, 20.775], [-9.516, -10.594, 20.79], [-1.155, -1.076, 20.864], [-5.332, -3.231, 20.754], [-9.784, -5.733, 20.782], [-2.891, -8.026, 22.36], [-6.885, -10.479, 22.344], [-6.776, -1.042, 22.427], [-2.731, -3.321, 22.361], [-7.022, -5.768, 22.22]]}, "structure_relaxed_in_r2scan": {"lattice_angstrom": [[-8.311, 0.0, 0.0], [-4.156, -11.803, 0.0], [4.821, 1.475, 42.533]], "species": ["Bi", "Bi", "Bi", "Bi", "Bi", "Bi", "Bi", "Bi", "Bi", "Bi", "Bi", "As", "As", "In", "In", "As", "In", "As", "In", "Al", "As", "Al", "As", "Al", "Al", "As", "As", "As", "As", "As", "As", "In", "In", "In", "In", "Al", "Al", "Al", "Al", "As", "As", "As", "As", "As", "As", "As", "As", "In", "In", "In", "In", "Al", "As", "Al", "As", "Al", "As", "Al", "As", "As", "As", "As", "As", "In", "In", "In", "In", "Al", "As", "Al", "As", "Al", "As", "Al", "As", "As", "As", "As", "As", "In", "In", "In", "In", "Al", "As", "Al", "As", "Al", "As", "Al", "As", "As", "As", "As", "As", "In", "In", "In", "In", "Al", "Al", "Al", "Al", "As", "As", "As", "As", "As", "As", "As", "As", "In", "In", "In", "In", "Bi", "Bi", "Bi", "Bi", "Bi", "Bi", "Bi", "Bi", "Bi", "Bi", "Bi", "Bi", "Bi", "Bi", "Bi", "Bi", "Bi", "Bi", "Bi", "Bi", "Bi", "Bi", "Bi", "Bi", "Bi", "Bi", "Bi", "Bi"], "cartesian_positions_angstrom": [[-4.642, -9.354, -18.156], [-8.675, -7.423, -18.128], [-4.408, -5.022, -17.923], [-8.976, -2.626, -17.654], [-4.864, -0.215, -17.62], [-6.12, -2.859, -16.589], [-10.393, -9.464, -16.513], [-6.069, -7.219, -16.476], [-1.923, -4.926, -16.048], [-0.48, -0.15, -15.764], [-7.513, -11.191, -15.103], [-8.335, -7.027, -13.648], [-4.14, -7.094, -13.651], [-2.135, -3.229, -13.628], [-6.228, -2.816, -13.616], [-4.021, -1.388, -13.347], [-10.37, -8.645, -13.437], [-8.458, -1.485, -13.362], [-6.265, -8.478, -13.114], [-8.309, -5.917, -11.467], [-6.209, -4.534, -11.56], [-4.15, -5.954, -11.464], [-10.376, -10.476, -11.53], [-8.316, -0.006, -11.399], [-4.128, 0.001, -11.332], [-6.221, -10.44, -11.4], [-2.09, -4.602, -11.392], [-8.3, -7.24, -9.357], [-4.156, -7.248, -9.344], [-8.297, -1.354, -9.335], [-4.163, -1.361, -9.297], [-6.231, -2.978, -9.425], [-10.384, -8.85, -9.42], [-2.074, -2.944, -9.368], [-6.227, -8.838, -9.297], [-8.311, -5.901, -7.275], [-4.15, -5.896, -7.272], [-8.295, 0.0, -7.266], [-4.168, 0.008, -7.251], [-6.232, -4.544, -7.301], [-10.388, -10.428, -7.302], [-2.073, -4.543, -7.278], [-6.231, -10.471, -7.258], [-8.311, -7.249, -5.194], [-4.156, -7.249, -5.194], [-4.156, -1.348, -5.194], [-8.311, -1.348, -5.194], [-10.389, -8.852, -5.194], [-6.233, -8.852, -5.194], [-6.233, -2.951, -5.194], [-2.078, -2.951, -5.194], [-8.311, -5.901, -3.117], [-10.389, -10.455, -3.117], [-4.156, -5.901, -3.117], [-6.233, -10.455, -3.117], [-4.156, 0.0, -3.117], [-6.233, -4.554, -3.117], [0.0, 0.0, -3.117], [-2.078, -4.554, -3.117], [-8.311, -7.249, -1.039], [-4.156, -7.249, -1.039], [-4.156, -1.348, -1.039], [-8.311, -1.348, -1.039], [-10.389, -8.852, -1.039], [-6.233, -8.852, -1.039], [-6.233, -2.951, -1.039], [-2.078, -2.951, -1.039], [-8.311, -5.901, 1.039], [-10.389, -10.455, 1.039], [-4.156, -5.901, 1.039], [-6.233, -10.455, 1.039], [-4.156, 0.0, 1.039], [-6.233, -4.554, 1.039], [0.0, 0.0, 1.039], [-2.078, -4.554, 1.039], [-8.311, -7.249, 3.117], [-4.156, -7.249, 3.117], [-4.156, -1.348, 3.117], [-8.311, -1.348, 3.117], [-10.389, -8.852, 3.117], [-6.233, -8.852, 3.117], [-6.233, -2.951, 3.117], [-2.078, -2.951, 3.117], [-8.311, -5.901, 5.194], [-10.389, -10.455, 5.194], [-4.156, -5.901, 5.194], [-6.233, -10.455, 5.194], [-4.156, 0.0, 5.194], [-6.233, -4.554, 5.194], [0.0, 0.0, 5.194], [-2.078, -4.554, 5.194], [-8.316, -1.402, 7.214], [-4.148, -1.391, 7.255], [-4.154, -7.233, 7.265], [-8.321, -7.235, 7.274], [-6.242, -8.812, 7.249], [-10.388, -8.847, 7.288], [-2.074, -3.005, 7.33], [-6.234, -2.989, 7.323], [-8.361, 0.019, 9.206], [-4.129, 0.02, 9.28], [-4.171, -5.89, 9.346], [-8.297, -5.963, 9.401], [-10.407, -10.502, 9.324], [-6.242, -10.411, 9.302], [-2.06, -4.6, 9.452], [-6.27, -4.546, 9.466], [-8.411, -1.254, 11.277], [-4.118, -1.44, 11.27], [-4.125, -7.303, 11.336], [-8.188, -7.498, 11.375], [-10.369, -8.973, 11.458], [-6.311, -2.853, 11.523], [-2.034, -3.051, 11.606], [-6.031, -9.119, 11.616], [-5.004, -11.393, 13.371], [-3.927, -5.792, 13.667], [-4.312, -0.639, 13.912], [-8.819, -6.777, 13.976], [-9.162, -3.729, 14.282], [-10.574, -10.214, 14.11], [-5.917, -3.336, 14.426], [-5.988, -7.659, 14.982], [-6.812, -5.773, 17.23], [-11.168, -8.089, 16.887], [-7.024, -10.417, 16.927], [-7.117, -0.91, 16.899], [-2.773, -3.299, 16.842], [-3.98, -5.678, 18.486], [-8.442, -8.182, 18.506], [-4.329, -10.335, 18.463], [-4.447, -0.893, 18.513], [-8.515, -3.099, 18.5], [-5.551, -8.178, 20.763], [-9.476, -10.597, 20.737], [-1.178, -1.106, 20.836], [-5.374, -3.306, 20.767], [-9.798, -5.729, 20.83], [-2.892, -8.04, 22.344], [-6.87, -10.489, 22.313], [-6.78, -1.052, 22.366], [-2.779, -3.33, 22.384], [-6.991, -5.776, 22.234]]}}], "run_times": ["structure search with the learned potential PET-MAD, 5 runs (140 to 143 atoms): 586 to 777 s each on 16 vCPUs (AMD EPYC, Intel Xeon).", "r²SCAN relaxation in our DFT code, 4 runs (140 to 143 atoms): 176 to 236 s each on 16 vCPUs (AMD EPYC, Intel Xeon).", "r²SCAN single point in our DFT code (140 atoms): 1,195 s on 16 vCPUs (Intel Xeon).", "r²SCAN single point in our DFT code, 3 runs (142 to 143 atoms): 77 to 99 s each on 60 vCPUs (AMD EPYC, Intel Xeon)."]}